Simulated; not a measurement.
{"formula": "Ti3FeAl3Si2", "space_group": "P-62m", "property": "altermagnetism and spin splitting", "method": {"name": "r²SCAN", "program": "dft", "known_error": "Its classing of a given order agreed with a second analysis for all 137 antiferromagnets in our tests, so it is as sure as the calculated order and structure."}, "notes": ["The remaining notes are on the crystal's structure and ground state.", "r²SCAN puts the magnetic metals Cr, Fe and Co too low in energy beside many of their compounds, so one that has been made can seem unstable, most of all where that element is among its competing phases.", "r²SCAN can give a metal moments that are too large, or that the real one lacks, and can choose the wrong order."], "values": {"is_altermagnet": false, "largest_spin_moment_within_a_sphere_μB": 1.18}, "structure": {"cell": {"a": 6.407, "c": 3.725}, "sites": [["Ti", "3f", 0.3956, 0, 0], ["Fe", "1a", 0, 0, 0], ["Al", "3g", 0.7562, 0, 0.5], ["Si", "2d", "1/3", "2/3", 0.5]], "relaxed_in": "r²SCAN", "starting_structure": "a calculated one from the Alexandria database"}, "ground_state": {"method": "r²SCAN", "program": "dft", "energy_above_hull_meV_per_atom": 105, "magnetic_order": "antiferromagnetic"}, "notes_on_the_results": {"notes": ["In the calculated order, spins are opposed in all of the Fe–Fe pairs at 3.73 Å. The real crystal's pattern can be another.", "It isn't an altermagnet, since a translation takes one spin's atoms to the other's, which makes the two spins' bands the same at every k-point. None of the orders that were searched is one.", "The remaining notes are on the crystal's structure and ground state.", "Against the structure on which the magnetic orders were first compared, the lowest one's relaxation shifts atoms by up to 0.05 Å."]}}